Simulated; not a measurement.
{"formula": "CuInP2Se6", "space_group": "P-31c", "property": "orbital make-up of the electronic states", "method": {"name": "r²SCAN+rVV10, with Löwdin's projections of the states", "program": "our DFT code", "known_error": "In our tests on 61 crystals, our DFT code and VASP agreed within 0.05 eV on a centre and 1 point on a share nine times in ten, but another choice of orbitals often changes a share by 10 to 60% of itself, and typically moves a centre by 0.1 eV, or by 0.3 for an early metal's d and 0.7 for a metal's p."}, "notes": ["Our DFT code projects the states on free atoms' orbitals, made orthogonal by Löwdin's method, and our own script averages over energy, so counts and shares are approximate.", "A shell's centre is the mean energy of the middle 80% of its filled states, over all its element's atoms, and its marks are the means around their 10% and 90% points. Its count includes its share of the bonds, so a formally empty shell has one too.", "The shares of the highest filled and the lowest empty state are means over any states that are degenerate with them. Those within 0.3 eV can differ, since a flatter band nearby can outweigh that state.", "The rest of the states lies in shells that aren't named, such as most elements' outer s, or in no orbital, as between the atoms. Most metals' empty p shells aren't projected on, so their neighbours' counts and shares take in part of that weight.", "These states are calculated without spin–orbit coupling, which would split In 5p and Se 4p.", "The remaining notes are on the crystal's structure and ground state.", "A real form can lie above another if it is made at high pressure or temperature. DFT can also misrank two forms, as r²SCAN puts rutile above anatase, and hcp Co above bcc.", "r²SCAN+rVV10 puts Cu's and Ag's filled d levels too high, so such a compound's gap is typically 0.6 to 1.1 eV too narrow, and can close."], "caution": "The crystal's structure or ground state is in some doubt; see the notes after the results.", "structure": {"cell": {"a": 6.369, "c": 13.322}, "sites": [["Cu", "2c", "1/3", "2/3", 0.25], ["In", "2a", 0, 0, 0.25], ["P", "4f", "1/3", "2/3", 0.6657], ["Se", "12i", 0.0064, 0.3474, 0.1225]], "relaxed_in": "r²SCAN+rVV10", "starting_structure": "a calculated one from the Materials Project"}, "values": {"filled_shells": {"Cu 3d": {"electrons_per_atom": 9.8, "centre_eV": -1.39, "lower_mark_eV": -2.8, "upper_mark_eV": -0.2}, "In 5s": {"electrons_per_atom": 1.0, "centre_eV": -6.59, "lower_mark_eV": -12.2, "upper_mark_eV": -3.6}, "In 5p": {"electrons_per_atom": 1.6, "centre_eV": null, "lower_mark_eV": null, "upper_mark_eV": -2.4}, "P 3p": {"electrons_per_atom": 3.1, "centre_eV": null, "lower_mark_eV": null, "upper_mark_eV": -3.1}, "Se 4p": {"electrons_per_atom": 4.4, "centre_eV": -3.39, "lower_mark_eV": -6.8, "upper_mark_eV": -1.1}}, "shares_within_0.3_eV_of_the_valence_band_top_percent": {"Cu 3d": 47, "Se 4p": 45, "P 3p": 3, "In 5p": 1, "the rest": 4}, "shares_within_0.3_eV_of_the_conduction_band_bottom_percent": {"Se 4p": 37, "In 5s": 29, "P 3p": 4, "Cu 3d": 2, "In 5p": 1, "the rest": 27}, "shares_of_the_highest_filled_state_percent": {"Se 4p": 52, "Cu 3d": 44, "P 3p": 1, "the rest": 3}, "shares_of_the_lowest_empty_state_percent": {"Se 4p": 33, "In 5s": 31, "P 3p": 4, "Cu 3d": 2, "the rest": 30}}, "ground_state": {"method": "r²SCAN+rVV10", "program": "our DFT code", "energy_above_hull_meV_per_atom": 13, "magnetic_order": "none"}, "notes_on_the_results": {"notes": ["Part of In 5p lies far down, among the s bands, which pull its lower mark down to −14.9 eV, and can pull its centre too, which comes out at −6.58 eV, so neither is given as a value.", "Part of P 3p lies far down, among the s bands, which pull its lower mark down to −14.0 eV, and can pull its centre too, which comes out at −7.13 eV, so neither is given as a value.", "Energies are from the valence-band top, and states are counted down to −12 eV, or −17 for In 5s, In 5p, P 3p and Se 4p. A shell may have gaps between its marks, so its centre is a mean and needn't be a level. Weight in a distant band can pull a mark far out, and the centre too.", "The remaining notes are on the crystal's structure and ground state.", "The crystal lies 13 meV per atom above another structure of this formula, one from our own calculations in space group P31c."]}, "run_times": {"this_property": ["Our DFT code, r²SCAN+rVV10 single point with density of states (20 atoms, 108 k-points, 500-point k-mesh for the density of states): 40 s on 16 vCPUs (AMD EPYC)."]}}